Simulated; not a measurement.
{"formula": "Na3CeCr2Se6", "space_group": "C2/m", "property": "plasma frequency and Fermi velocity", "method": {"name": "r²SCAN", "program": "The DFT code and BoltzTraP2 26.3.1", "known_error": "In our tests on 28 metals, its plasma frequencies missed the measured ones by 13% in the median and were mostly too high, most of all in the magnets Fe and FeSn, at 1.7 and 2.6 times the measured."}, "notes": ["BoltzTraP2 interpolated the bands from 597 irreducible k-points. The sums over the Fermi surface are at 300 K, without spin–orbit coupling. The plasma frequency is Drude's, unscreened. All electrons are taken to have one mean free path λ, which isn't calculated. Correlations that make electrons heavier are left out.", "These are the figures of the magnetic order that is given, and can change much with that order.", "Where Ce's 4f states lie at the Fermi level, their correlation can make the real velocity and plasma frequency far lower.", "The remaining notes are on the crystal's structure and ground state.", "r²SCAN leaves the 4f electron of trivalent Ce at the Fermi level, which can make an insulator a metal. A partly filled 4f shell has several states in r²SCAN, and a calculation can end in one that is up to 0.1 eV per atom above the lowest.", "Without a U, r²SCAN can turn an insulating sulfide or selenide with moments into a metal, as r²SCAN did GaV₄S₈ in our tests, though most such metals had no gap in HSE06 either.", "r²SCAN can give a metal moments that are too large, or that the real one lacks, and can choose the wrong order."], "caution": "The crystal's structure or ground state is in some doubt; see the notes after the results.", "structure": {"cell": {"a": 6.786, "b": 11.791, "c": 7.298, "beta": 108.51}, "sites": [["Na", "2a", 0, 0, 0], ["Na", "4g", 0, 0.3409, 0], ["Ce", "2d", 0, 0.5, 0.5], ["Cr", "4h", 0, 0.1678, 0.5], ["Se", "4i", 0.2037, 0, 0.7152], ["Se", "8j", 0.2423, 0.1848, 0.2856]], "relaxed_in": "r²SCAN", "starting_structure": "a calculated one from the Alexandria database"}, "values": {"plasma_frequency_eV": 0.44, "rms_fermi_velocity_1e5_m_per_s": 0.86, "resistivity_times_mean_free_path_1e-16_ohm_m2": 358, "lowest_plasma_frequency_eV": 0.34, "highest_plasma_frequency_eV": 0.48, "resistivity_times_mean_free_path_along_best_axis_1e-16_ohm_m2": 310, "resistivity_times_mean_free_path_along_worst_axis_1e-16_ohm_m2": 494, "spin_polarisation_of_current_percent": 100}, "ground_state": {"method": "r²SCAN", "program": "dft", "energy_above_hull_meV_per_atom": 54, "magnetic_order": "ferromagnetic", "kind_of_order_is_decided_in_this_method": false}, "notes_on_the_results": {"notes": ["The plasma frequency is 0.48 eV along [101], 0.47 along b and 0.34 at 4° from [10−1], with a root mean square of 0.44.", "The resistivity times λ is 310 × 10⁻¹⁶ Ω m² at 8° from [101], 320 along b and 494 at 4° from [10−1], with a harmonic mean of 358.", "The mean plasma frequency is 0.44 eV for the majority spin and 0.00 eV for the minority spin, which add in squares. In these sums the two spins have 0.22 and 0.00 states per eV and atom. With one relaxation time, the current's spin polarisation is 100%, in favour of the majority spin.", "The remaining notes are on the crystal's structure and ground state.", "The magnetic order is undecided, since the lowest states are too close to rank with confidence.", "The ground state's Fermi level lies about 0.1 eV above a gap of about 1.1 eV, with 1 electron between them for every 12 atoms."]}, "run_times": {"this_property": ["r²SCAN single point with band energies, 5 runs (12 atoms, 360 k-points, spin-polarised): from 80 s (bands at 88 k-points) to 2.5 min (bands at 597 k-points) on 16 vCPUs (Intel Xeon), summing to 9.1 min.", "BoltzTraP2, band interpolation and Boltzmann transport, 3 runs (12 atoms, 4 bands): from 4 s (88 irreducible k-points) to 5 s (597 irreducible k-points) on 4 vCPUs (Intel Xeon), summing to 13 s.", "Together these used 2.4 vCPU-hours."]}}